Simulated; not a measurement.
{"formula": "BiSiTe3", "space_group": "R-3", "property": "refractive index and optical absorption", "method": {"name": "r²SCAN with spin–orbit coupling, by independent particles, with the shift that would give HSE06's gap without the coupling, and without excitons, local fields or phonons", "program": "dft", "known_error": "In our tests it missed 15 measured gaps of compounds of Tl, Pb or Bi by 0.4 eV on average, mostly too low, and eight refractive indices were 4% too high."}, "notes": ["Each transition is smeared by 0.1 eV, which limits how well an onset is placed.", "Local fields would lower the index and the absorption most for light polarised perpendicular to its layers. In our tests on four layered semiconductors, that index less the one within the layers was 0.2 to 0.6 too high, so a large birefringence may be half the real one, and a small one many times too small or of the wrong sign.", "The remaining notes are on the crystal's structure and ground state.", "The ground state's two gaps alone don't show whether spin–orbit coupling has inverted the bands.", "Without spin–orbit coupling, the gap in r²SCAN+rVV10 of a compound of Pb, Bi or Po can be far wider than the real one, as it is in PbTe and Bi₂Te₃.", "With spin–orbit coupling a gap in r²SCAN+rVV10 is usually too narrow, unless the bands are inverted, so it needn't be nearer the real one than the gap without."], "structure": {"cell": {"a": 7.302, "c": 21.841}, "sites": [["Bi", "6c", 0, 0, 0.1671], ["Si", "6c", 0, 0, 0.4471], ["Te", "18f", 0.002, 0.3272, 0.591]], "relaxed_in": "r²SCAN+rVV10", "starting_structure": "a calculated one from the Open Quantum Materials Database"}, "values": {"refractive_index_at_long_wavelengths": 4.11, "electronic_permittivity": 16.9, "refractive_index_at_589_nm": 4.05, "refractive_index_at_589_nm_by_polarisation": {"across c": 3.76, "along c": 4.6}, "birefringence_at_long_wavelengths": 0.517, "birefringence_at_589_nm": 0.835, "abbe_number": null, "onset_of_direct_absorption_at_1_per_μm_eV": 0.67, "onset_above_band_gap_eV": 0.19, "onset_of_direct_absorption_at_10_per_μm_eV": 1.34, "direct_absorption_at_589_nm_per_μm": 45, "efficiency_of_an_ideal_solar_cell_0.5_μm_thick_by_direct_absorption_percent": 12.8}, "ground_state": {"method": "r²SCAN+rVV10", "program": "dft", "energy_above_hull_meV_per_atom": 0, "magnetic_order": "none"}, "notes_on_the_results": {"notes": ["Every transition is moved up by 0.19 eV, which without the coupling would make the least direct gap 1.24 eV, as in HSE06. The coupling narrows r²SCAN's least direct gap by 0.76 eV, to 0.29 eV, which the shift makes 0.48 eV. It narrows r²SCAN's band gap by 0.76 eV, and the same change turns the 1.24 eV in HSE06 into 0.48 eV.", "Some polarisation reaches 1 per μm at 0.66 eV, and at 0.96 eV all of them do, a spread of 0.30 eV. By axis, it is first reached at 0.66 eV across c and 0.96 eV along c.", "Up to 7 eV, the mean ε₂, smoothed, has a peak of 19 at 2.0 eV.", "Light of 589 nm lies above the direct gap, so the index there is the real part of a complex one, which we haven't tested and which can change fast with the wavelength. The mean index doesn't rise from 656 nm to 486, where it is 4.74 and 3.58, so it has no Abbe number.", "Sunlight (AM1.5G) offers 66.8 mA/cm² above the band gap of 0.48 eV, of which a film 500 nm thick on a mirror, with no reflection at its front, absorbs 61.4. With only the radiative loss of a perfect absorber with that gap, a film's efficiency would be 12.8%.", "Without the coupling, by the same functional and shift, absorption would reach 1 per μm at 1.56 eV, which is 0.32 eV above its band gap of 1.24 eV; the spread between polarisations would be 0.21 eV; at 589 nm the absorption would be 18 per μm and the index 5.27; a film's efficiency would be 25.9%."]}, "run_times": {"this_property": ["r²SCAN single point, 2 runs (10 atoms): 7 s (32 k-points) and 14 s (5×5×5 k-mesh) on 4 vCPUs (AMD EPYC).", "r²SCAN single point with band energies, 2 runs (10 atoms, 32 k-points): 8 s (bands at 4 k-points) and 17 s (bands at 51 k-points) on 4 vCPUs (AMD EPYC).", "HSE06 single point with band energies (10 atoms, 4×4×4 k-mesh, bands at 2 k-points): 1.8 min on 16 vCPUs (AMD EPYC).", "r²SCAN+SOC single point with band energies (10 atoms, 32 k-points, with a search for the band edges over many further k-points): 1.8 min on 16 vCPUs (AMD EPYC).", "r²SCAN+SOC ground state and band symmetries (10 atoms, 4×4×4 k-mesh): 33 s on 16 vCPUs (AMD EPYC).", "r²SCAN+SOC single point with independent-particle optics (10 atoms, 196 k-points, 1,568-point k-mesh for the optics, 116 empty bands): 42 min on 16 vCPUs (AMD EPYC).", "r²SCAN single point with independent-particle optics (10 atoms, 196 k-points, 1,568-point k-mesh for the optics, 58 empty bands): 1.9 min on 16 vCPUs (AMD EPYC).", "r²SCAN single point with independent-particle optics (10 atoms, 4×4×4 k-mesh, 58 empty bands): 14 min on 4 vCPUs (AMD EPYC).", "Together these used 14 vCPU-hours."]}}